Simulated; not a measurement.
{"pair": "Be–Be", "atomic_numbers": [4, 4], "series": ["Short-range repulsion between Be and another atom", "Short-range repulsion between two atoms of one element"], "about": "The energy of two neutral atoms as they're pushed together, over that of the separate atoms in the same method. It sets how an ion scatters and slows in plasma etching, sputtering and implantation. Each value is that of the lowest electronic state found with the nuclei at rest. A real collision can be too fast to stay in that state, and can eject electrons, and in a solid the neighbours change the last few eV.", "method": "All-electron calculations in PySCF, spin-unrestricted, with scalar relativity (spin-free X2C), Gaussian nuclei, density fitting and no spin–orbit coupling. The basis is Dyall's uncontracted all-electron triple-zeta one, to which we added even-tempered diffuse functions, and d and f functions in its gaps. It has no counterpoise correction. Of the functionals, r²SCAN is the main one, and only ωB97M-V has a term for dispersion.", "search": "At each distance r²SCAN searched the spins and the numbers of filled σ, π, δ and φ orbitals, in the like double-zeta basis, with real orbitals and the symmetry C2v. It moved one electron at a time, tried the neighbouring distances' configurations and orbitals, and tried opposite spins on the two atoms. The other methods ranked up to twelve of its configurations within 2 eV of its lowest, in that basis. Its own lowest few and each of theirs were then run in the triple-zeta basis, where each method gives its lowest. They all start from r²SCAN's orbitals, so they can miss a state that it puts higher or lacks, as where Hartree–Fock would part the two spins further, or slide into another of the same symmetry. No solution's stability was tested, so one may be a saddle point, and too high. For each free atom, up to eight within 2 eV were run in every method. A d-block atom was also run from every high-spin filling of its s and d orbitals, and of their hybrids. Under about 100 eV, Hartree–Fock then made a like search of its own for the pair, and gives the lower of its two results. MP2 and CCSD(T) weren't run on that search's states.", "correlated_methods": "CCSD(T) is unrestricted MP2 in the triple-zeta basis, plus the difference between CCSD(T) and MP2 in the double-zeta one, without its highest empty orbitals. For the pair it's the lowest over the configurations that are lowest in r²SCAN, ωB97M-V or MP2. A run with an amplitude over 0.6 has broken down, and isn't counted, for the pair or for an atom. CCSD(T) also needs the same Hartree–Fock determinant in both bases. So under 100 eV it isn't given where a jump in the difference between their MP2 correlation energies suggests otherwise, as at about 0.2% of points. MP2 and CCSD(T) correlate all 8 electrons.", "formulas": "ZBL, Kr–C and Molière aren't calculations of this pair. They're the general screened Coulomb formulas that simulators of sputtering and implantation use, with the last two on Firsov's screening length, as in SDTrimSP's manual (Mutzke et al., report IPP 2019-02).", "numerical_checks": "A sample of 89 pairs was searched again, about twice as widely. Atoms with open d shells are the hardest to search, and there is one such atom in 39 of those pairs, and two in 14. Of the sample's 1845 distances, the second search was over 0.05 eV lower at 5 (at worst by 0.08 eV, for Mg–La at 2.2 Å, or 4% of its energy of 2.11 eV), and the first at 4 (at worst by 0.12 eV, for Br–Zr at 2 Å, or 7.1% of its energy of -1.67 eV). At 24 test geometries of 12 pairs, a much finer grid, exact integrals on the same density, and dropping fewer nearly dependent functions each moved r²SCAN's repulsion by at most 0.004 eV, and at most 0.7%.", "lab_check": "This sort of pair hasn't been checked against measurements, which we have only for pairs of noble gases. Pairs of noble gases missed our check against 26 curves of 14 pairs, which were fitted to the scattering of fast beams between 1954 and 1974, and mostly come from one review (Leonas, Sov. Phys. Usp. 15, 266 (1973)). At the middles of those curves, from 0.4 to 78 eV, r²SCAN's closest approach is off by a mean 5.4% (the mark was 5%, the signed mean is +3.7% and the worst 13%), CCSD(T)'s by 5.4% and the ZBL formula's by 9.7%. In its changes between pairs, of a mean 0.61 Å, r²SCAN is off by 21% (the mark was a third), with the right sign in 219 of the 222 over 0.1 Å.", "free_atoms_in_r²SCAN": {"Be": {"spin": 0, "highest_filled_level_eV": -5.75}}, "energies_eV": [{"distance_Å": 0.05, "r²SCAN": 3514.9, "LDA": 3516.6, "PBE0": 3515.4, "ωB97M-V": 3515.1, "Hartree–Fock": 3517.4, "MP2": 3515.5, "CCSD(T)": 3516.2, "ZBL": 3378.4, "Kr–C": 3578.3, "Molière": 3414.9}, {"distance_Å": 0.07, "r²SCAN": 2279.6, "LDA": 2280.4, "PBE0": 2280.0, "ωB97M-V": 2279.9, "Hartree–Fock": 2282.2, "MP2": 2280.3, "CCSD(T)": 2280.9, "ZBL": 2166.7, "Kr–C": 2329.0, "Molière": 2215.5}, {"distance_Å": 0.1, "r²SCAN": 1401.8, "LDA": 1401.4, "PBE0": 1402.3, "ωB97M-V": 1402.4, "Hartree–Fock": 1404.9, "MP2": 1402.8, "CCSD(T)": 1403.5, "ZBL": 1306.7, "Kr–C": 1429.2, "Molière": 1359.9}, {"distance_Å": 0.125, "r²SCAN": 1018.2, "LDA": 1017.2, "PBE0": 1018.9, "ωB97M-V": 1019.1, "Hartree–Fock": 1021.8, "MP2": 1019.7, "CCSD(T)": 1020.3, "ZBL": 931.6, "Kr–C": 1031.3, "Molière": 983.0}, {"distance_Å": 0.15, "r²SCAN": 775.6, "LDA": 774.2, "PBE0": 776.4, "ωB97M-V": 776.7, "Hartree–Fock": 779.5, "MP2": 777.5, "CCSD(T)": 778.1, "ZBL": 696.2, "Kr–C": 779.3, "Molière": 744.1}, {"distance_Å": 0.2, "r²SCAN": 489.7, "LDA": 488.0, "PBE0": 490.5, "ωB97M-V": 490.9, "Hartree–Fock": 493.6, "MP2": 491.7, "CCSD(T)": 492.3, "ZBL": 425.8, "Kr–C": 487.3, "Molière": 466.4}, {"distance_Å": 0.25, "r²SCAN": 328.8, "LDA": 327.1, "PBE0": 329.4, "ωB97M-V": 329.8, "Hartree–Fock": 331.9, "MP2": 330.4, "CCSD(T)": 331.0, "ZBL": 281.6, "Kr–C": 330.0, "Molière": 316.5}, {"distance_Å": 0.3, "r²SCAN": 228.4, "LDA": 226.9, "PBE0": 228.9, "ωB97M-V": 229.2, "Hartree–Fock": 230.9, "MP2": 229.6, "CCSD(T)": 230.2, "ZBL": 195.9, "Kr–C": 235.5, "Molière": 226.6}, {"distance_Å": 0.35, "r²SCAN": 162.8, "LDA": 161.4, "PBE0": 163.2, "ωB97M-V": 163.5, "Hartree–Fock": 164.7, "MP2": 163.7, "CCSD(T)": 164.2, "ZBL": 141.4, "Kr–C": 174.5, "Molière": 168.8}, {"distance_Å": 0.4, "r²SCAN": 118.7, "LDA": 117.5, "PBE0": 119.0, "ωB97M-V": 119.4, "Hartree–Fock": 120.2, "MP2": 119.4, "CCSD(T)": 119.9, "ZBL": 104.9, "Kr–C": 132.9, "Molière": 129.7}, {"distance_Å": 0.45, "r²SCAN": 88.5, "LDA": 87.41, "PBE0": 88.87, "ωB97M-V": 89.2, "Hartree–Fock": 89.85, "MP2": 89.18, "CCSD(T)": 89.67, "ZBL": 79.61, "Kr–C": 103.5, "Molière": 102.1}, {"distance_Å": 0.5, "r²SCAN": 67.56, "LDA": 66.56, "PBE0": 67.93, "ωB97M-V": 68.28, "Hartree–Fock": 68.77, "MP2": 68.21, "CCSD(T)": 68.68, "ZBL": 61.52, "Kr–C": 81.94, "Molière": 82.03}, {"distance_Å": 0.6, "r²SCAN": 42.22, "LDA": 41.36, "PBE0": 42.58, "ωB97M-V": 42.98, "Hartree–Fock": 43.26, "MP2": 42.87, "CCSD(T)": 43.28, "ZBL": 38.42, "Kr–C": 53.47, "Molière": 55.44}, {"distance_Å": 0.7, "r²SCAN": 28.69, "LDA": 28.02, "PBE0": 29.05, "ωB97M-V": 29.49, "Hartree–Fock": 29.62, "MP2": 29.36, "CCSD(T)": 29.74, "ZBL": 25.14, "Kr–C": 36.33, "Molière": 39.21}, {"distance_Å": 0.8, "r²SCAN": 20.71, "LDA": 20.24, "PBE0": 21.07, "ωB97M-V": 21.54, "Hartree–Fock": 21.54, "MP2": 21.4, "CCSD(T)": 21.75, "ZBL": 17.06, "Kr–C": 25.46, "Molière": 28.63}, {"distance_Å": 0.9, "r²SCAN": 15.39, "LDA": 15.09, "PBE0": 15.74, "ωB97M-V": 16.23, "Hartree–Fock": 16.15, "MP2": 16.08, "CCSD(T)": 16.41, "ZBL": 11.91, "Kr–C": 18.3, "Molière": 21.39}, {"distance_Å": 1.0, "r²SCAN": 11.46, "LDA": 11.22, "PBE0": 11.77, "ωB97M-V": 12.25, "Hartree–Fock": 12.17, "MP2": 12.11, "CCSD(T)": 12.45, "ZBL": 8.511, "Kr–C": 13.42, "Molière": 16.26}, {"distance_Å": 1.1, "r²SCAN": 8.419, "LDA": 8.174, "PBE0": 8.657, "ωB97M-V": 9.126, "Hartree–Fock": 9.109, "MP2": 9.0, "CCSD(T)": 9.359, "ZBL": 6.196, "Kr–C": 10.02, "Molière": 12.52}, {"distance_Å": 1.2, "r²SCAN": 6.062, "LDA": 5.808, "PBE0": 6.247, "ωB97M-V": 6.717, "Hartree–Fock": 6.756, "MP2": 6.584, "CCSD(T)": 6.971, "ZBL": 4.581, "Kr–C": 7.588, "Molière": 9.739}, {"distance_Å": 1.3, "r²SCAN": 4.281, "LDA": 4.055, "PBE0": 4.457, "ωB97M-V": 4.943, "Hartree–Fock": 4.997, "MP2": 4.798, "CCSD(T)": 5.203, "ZBL": 3.432, "Kr–C": 5.823, "Molière": 7.636}, {"distance_Å": 1.4, "r²SCAN": 3.014, "LDA": 2.825, "PBE0": 3.198, "ωB97M-V": 3.705, "Hartree–Fock": 3.742, "MP2": 3.565, "CCSD(T)": 3.97, "ZBL": 2.6, "Kr–C": 4.519, "Molière": 6.027}, {"distance_Å": 1.5, "r²SCAN": 1.825, "LDA": 1.809, "PBE0": 2.09, "ωB97M-V": 2.824, "Hartree–Fock": 2.522, "MP2": 2.673, "CCSD(T)": 2.897, "ZBL": 1.99, "Kr–C": 3.541, "Molière": 4.784}, {"distance_Å": 1.6, "r²SCAN": 1.002, "LDA": 1.021, "PBE0": 1.278, "ωB97M-V": 2.038, "Hartree–Fock": 1.663, "MP2": 1.868, "CCSD(T)": 2.104, "ZBL": 1.537, "Kr–C": 2.798, "Molière": 3.815}, {"distance_Å": 1.8, "r²SCAN": 0.139, "LDA": 0.213, "PBE0": 0.426, "ωB97M-V": 1.067, "Hartree–Fock": 0.403, "MP2": 0.721, "CCSD(T)": 0.936, "ZBL": 0.938, "Kr–C": 1.784, "Molière": 2.455}, {"distance_Å": 2.0, "r²SCAN": -0.33, "LDA": -0.271, "PBE0": -0.144, "ωB97M-V": 0.48, "Hartree–Fock": -0.176, "MP2": 0.19, "CCSD(T)": 0.344, "ZBL": 0.589, "Kr–C": 1.164, "Molière": 1.6}, {"distance_Å": 2.2, "r²SCAN": -0.527, "LDA": -0.505, "PBE0": -0.339, "ωB97M-V": 0.185, "Hartree–Fock": -0.343, "MP2": 0.047, "CCSD(T)": 0.106, "ZBL": 0.379, "Kr–C": 0.772, "Molière": 1.053}], "closest_approach": {"about": "The turning point of a head-on collision with that energy in the centre-of-mass frame, by interpolating each method's energies.", "values": [{"energy_eV": 1, "distance_Å": {"r²SCAN": 1.6, "LDA": 1.604, "PBE0": 1.652, "ωB97M-V": 1.818, "Hartree–Fock": 1.689, "MP2": 1.738, "CCSD(T)": 1.785, "ZBL": 1.774, "Kr–C": 2.073, "Molière": 2.225}, "formulas'_errors_in_%_of_r²SCAN's_distance": {"ZBL": 10.8, "Kr–C": 29.5, "Molière": 39.0}, "of_the_methods_but_Hartree–Fock": {"spread_in_%_of_r²SCAN's_distance": 13.6, "against_ZBL": "they disagree on the sign"}}, {"energy_eV": 3, "distance_Å": {"r²SCAN": 1.401, "LDA": 1.384, "PBE0": 1.417, "ωB97M-V": 1.479, "Hartree–Fock": 1.458, "MP2": 1.461, "CCSD(T)": 1.489, "ZBL": 1.348, "Kr–C": 1.57, "Molière": 1.708}, "formulas'_errors_in_%_of_r²SCAN's_distance": {"ZBL": -3.8, "Kr–C": 12.1, "Molière": 21.9}, "of_the_methods_but_Hartree–Fock": {"spread_in_%_of_r²SCAN's_distance": 7.5, "against_ZBL": "all stop the atoms farther apart"}}, {"energy_eV": 10, "distance_Å": {"r²SCAN": 1.045, "LDA": 1.037, "PBE0": 1.054, "ωB97M-V": 1.069, "Hartree–Fock": 1.068, "MP2": 1.065, "CCSD(T)": 1.077, "ZBL": 0.951, "Kr–C": 1.101, "Molière": 1.189}, "formulas'_errors_in_%_of_r²SCAN's_distance": {"ZBL": -9.0, "Kr–C": 5.3, "Molière": 13.8}, "of_the_methods_but_Hartree–Fock": {"spread_in_%_of_r²SCAN's_distance": 3.8, "against_ZBL": "all stop the atoms farther apart"}}, {"energy_eV": 30, "distance_Å": {"r²SCAN": 0.687, "LDA": 0.681, "PBE0": 0.691, "ωB97M-V": 0.695, "Hartree–Fock": 0.696, "MP2": 0.694, "CCSD(T)": 0.697, "ZBL": 0.657, "Kr–C": 0.753, "Molière": 0.785}, "formulas'_errors_in_%_of_r²SCAN's_distance": {"ZBL": -4.4, "Kr–C": 9.5, "Molière": 14.1}, "of_the_methods_but_Hartree–Fock": {"spread_in_%_of_r²SCAN's_distance": 2.4, "against_ZBL": "all stop the atoms farther apart"}}, {"energy_eV": 100, "distance_Å": {"r²SCAN": 0.4287, "LDA": 0.4268, "PBE0": 0.4293, "ωB97M-V": 0.4299, "Hartree–Fock": 0.4311, "MP2": 0.4299, "CCSD(T)": 0.4307, "ZBL": 0.4084, "Kr–C": 0.4571, "Molière": 0.4546}, "formulas'_errors_in_%_of_r²SCAN's_distance": {"ZBL": -4.7, "Kr–C": 6.6, "Molière": 6.0}, "of_the_methods_but_Hartree–Fock": {"spread_in_%_of_r²SCAN's_distance": 0.9, "against_ZBL": "all stop the atoms farther apart"}}, {"energy_eV": 300, "distance_Å": {"r²SCAN": 0.2622, "LDA": 0.2615, "PBE0": 0.2625, "ωB97M-V": 0.2626, "Hartree–Fock": 0.2635, "MP2": 0.2629, "CCSD(T)": 0.2632, "ZBL": 0.2419, "Kr–C": 0.2635, "Molière": 0.2575}, "formulas'_errors_in_%_of_r²SCAN's_distance": {"ZBL": -7.8, "Kr–C": 0.5, "Molière": -1.8}, "of_the_methods_but_Hartree–Fock": {"spread_in_%_of_r²SCAN's_distance": 0.6, "against_ZBL": "all stop the atoms farther apart"}}, {"energy_eV": 1000, "distance_Å": {"r²SCAN": 0.1265, "LDA": 0.1265, "PBE0": 0.1266, "ωB97M-V": 0.1266, "Hartree–Fock": 0.1269, "MP2": 0.1267, "CCSD(T)": 0.1267, "ZBL": 0.1194, "Kr–C": 0.1276, "Molière": 0.1236}, "formulas'_errors_in_%_of_r²SCAN's_distance": {"ZBL": -5.6, "Kr–C": 0.8, "Molière": -2.4}, "of_the_methods_but_Hartree–Fock": {"spread_in_%_of_r²SCAN's_distance": 0.2, "against_ZBL": "all stop the atoms farther apart"}}, {"energy_eV": 3000, "distance_Å": {"r²SCAN": 0.0567, "LDA": 0.0567, "PBE0": 0.0567, "ωB97M-V": 0.0567, "Hartree–Fock": 0.0567, "MP2": 0.0567, "CCSD(T)": 0.0567, "ZBL": 0.0548, "Kr–C": 0.0576, "Molière": 0.0554}, "formulas'_errors_in_%_of_r²SCAN's_distance": {"ZBL": -3.3, "Kr–C": 1.5, "Molière": -2.2}, "of_the_methods_but_Hartree–Fock": {"spread_in_%_of_r²SCAN's_distance": 0.0, "against_ZBL": "all stop the atoms farther apart"}}]}, "momentum_transfer_cross_section": {"about": "The classical scattering integral of 1 − cos θ over the impact area, at that energy in the centre-of-mass frame, by our own quadrature. A calculated curve counts only where it's positive, so the pair's attraction is left out. The nuclear stopping is the energy that the moving atom loses to one at rest, integrated over the impact area, and so is that area times half its loss in a head-on collision. It's for the elements' mean masses, and leaves out electronic stopping.", "values": [{"energy_eV": 100, "area_Å²": {"r²SCAN": 0.811, "LDA": 0.8, "PBE0": 0.815, "ωB97M-V": 0.817, "Hartree–Fock": 0.824, "MP2": 0.817, "CCSD(T)": 0.822, "ZBL": 0.74, "Kr–C": 0.949, "Molière": 0.981}, "formulas'_errors_in_%_of_r²SCAN's_area": {"ZBL": -8.8, "Kr–C": 17.1, "Molière": 21.1}, "nuclear_stopping": {"Be on Be": {"energy_in_the_laboratory_eV": 200, "eV_Å²": {"r²SCAN": 81.1, "ZBL": 74.0}}}}, {"energy_eV": 300, "area_Å²": {"r²SCAN": 0.325, "LDA": 0.323, "PBE0": 0.326, "ωB97M-V": 0.326, "Hartree–Fock": 0.329, "MP2": 0.327, "CCSD(T)": 0.328, "ZBL": 0.285, "Kr–C": 0.349, "Molière": 0.34}, "formulas'_errors_in_%_of_r²SCAN's_area": {"ZBL": -12.3, "Kr–C": 7.3, "Molière": 4.6}, "nuclear_stopping": {"Be on Be": {"energy_in_the_laboratory_eV": 600, "eV_Å²": {"r²SCAN": 97.6, "ZBL": 85.6}}}}, {"energy_eV": 1000, "area_Å²": {"r²SCAN": 0.0937, "LDA": 0.0933, "PBE0": 0.0938, "ωB97M-V": 0.0939, "Hartree–Fock": 0.0945, "MP2": 0.094, "CCSD(T)": 0.0942, "ZBL": 0.0811, "Kr–C": 0.0948, "Molière": 0.0901}, "formulas'_errors_in_%_of_r²SCAN's_area": {"ZBL": -13.4, "Kr–C": 1.2, "Molière": -3.8}, "nuclear_stopping": {"Be on Be": {"energy_in_the_laboratory_eV": 2000, "eV_Å²": {"r²SCAN": 93.7, "ZBL": 81.1}}}}, {"energy_eV": 3000, "area_Å²": {"r²SCAN": 0.0228, "LDA": 0.0228, "PBE0": 0.0228, "ωB97M-V": 0.0228, "Hartree–Fock": 0.0229, "MP2": 0.0229, "CCSD(T)": 0.0229, "ZBL": 0.0206, "Kr–C": 0.0233, "Molière": 0.0219}, "formulas'_errors_in_%_of_r²SCAN's_area": {"ZBL": -9.8, "Kr–C": 2.3, "Molière": -4.2}, "nuclear_stopping": {"Be on Be": {"energy_in_the_laboratory_eV": 6000, "eV_Å²": {"r²SCAN": 68.5, "ZBL": 61.7}}}}]}, "electronic_states": {"about": "In r²SCAN. The screening is the energy as a share of the bare nuclei's repulsion. The spin is the excess of electrons with one spin over those with the other, or 2S. Where S² is well over S(S + 1), the determinant mixes several spin states, and its spin needn't be the true ground state's. Other methods' spins are given where their lowest configuration's differs. A dipole is positive if the second atom's end is. The next configuration's energy is over the lowest's, and is given only where one that was run lies within 1 eV. It has to differ in its numbers of σ, π, δ or φ electrons, or of doubly filled orbitals.", "values": [{"distance_Å": 0.05, "screening": 0.763, "electrons": "6 σ, 2 π", "spin": 2, "S²": 2.01, "highest_filled_level_eV": -9.46, "starts_tried": 7}, {"distance_Å": 0.07, "screening": 0.693, "electrons": "6 σ, 2 π", "spin": 2, "S²": 2.01, "highest_filled_level_eV": -10.92, "starts_tried": 7}, {"distance_Å": 0.1, "screening": 0.608, "electrons": "6 σ, 2 π", "spin": 2, "S²": 2.01, "highest_filled_level_eV": -10.99, "starts_tried": 7}, {"distance_Å": 0.125, "screening": 0.552, "electrons": "6 σ, 2 π", "spin": 2, "S²": 2.01, "highest_filled_level_eV": -10.54, "starts_tried": 7}, {"distance_Å": 0.15, "screening": 0.505, "electrons": "6 σ, 2 π", "spin": 2, "S²": 2.01, "highest_filled_level_eV": -10.13, "starts_tried": 7}, {"distance_Å": 0.2, "screening": 0.425, "electrons": "6 σ, 2 π", "spin": 2, "S²": 2.01, "highest_filled_level_eV": -9.61, "starts_tried": 7}, {"distance_Å": 0.25, "screening": 0.357, "electrons": "6 σ, 2 π", "spin": 2, "S²": 2.01, "highest_filled_level_eV": -8.76, "starts_tried": 7}, {"distance_Å": 0.3, "screening": 0.297, "electrons": "6 σ, 2 π", "spin": 2, "S²": 2.02, "highest_filled_level_eV": -8.07, "starts_tried": 8}, {"distance_Å": 0.35, "screening": 0.247, "electrons": "6 σ, 2 π", "spin": 2, "S²": 2.02, "highest_filled_level_eV": -7.57, "starts_tried": 8}, {"distance_Å": 0.4, "screening": 0.206, "electrons": "6 σ, 2 π", "spin": 2, "S²": 2.02, "highest_filled_level_eV": -7.21, "starts_tried": 8}, {"distance_Å": 0.45, "screening": 0.173, "electrons": "6 σ, 2 π", "spin": 2, "S²": 2.02, "highest_filled_level_eV": -6.92, "starts_tried": 8}, {"distance_Å": 0.5, "screening": 0.147, "electrons": "6 σ, 2 π", "spin": 2, "S²": 2.03, "highest_filled_level_eV": -6.7, "next_configuration_eV": 0.94, "starts_tried": 8}, {"distance_Å": 0.6, "screening": 0.11, "electrons": "6 σ, 2 π", "spin": 2, "S²": 2.03, "highest_filled_level_eV": -6.36, "next_configuration_eV": 0.76, "starts_tried": 9}, {"distance_Å": 0.7, "screening": 0.0872, "electrons": "6 σ, 2 π", "spin": 2, "S²": 2.05, "highest_filled_level_eV": -6.13, "next_configuration_eV": 0.78, "starts_tried": 11}, {"distance_Å": 0.8, "screening": 0.0719, "electrons": "6 σ, 2 π", "spin": 2, "S²": 2.07, "highest_filled_level_eV": -5.95, "next_configuration_eV": 0.98, "starts_tried": 10}, {"distance_Å": 0.9, "screening": 0.0601, "electrons": "6 σ, 2 π", "spin": 2, "S²": 2.09, "highest_filled_level_eV": -5.84, "starts_tried": 10}, {"distance_Å": 1.0, "screening": 0.0497, "electrons": "6 σ, 2 π", "spin": 2, "S²": 2.1, "highest_filled_level_eV": -5.79, "starts_tried": 13}, {"distance_Å": 1.1, "screening": 0.0402, "electrons": "6 σ, 2 π", "spin": 2, "S²": 2.07, "highest_filled_level_eV": -5.6, "starts_tried": 12}, {"distance_Å": 1.2, "screening": 0.0316, "electrons": "6 σ, 2 π", "spin": 2, "S²": 2.03, "highest_filled_level_eV": -4.99, "next_configuration_eV": 0.99, "starts_tried": 12}, {"distance_Å": 1.3, "screening": 0.0242, "electrons": "6 σ, 2 π", "spin": 2, "S²": 2.01, "highest_filled_level_eV": -4.54, "next_configuration_eV": 0.44, "starts_tried": 12}, {"distance_Å": 1.4, "screening": 0.0183, "electrons": "6 σ, 2 π", "spin": 2, "S²": 2.0, "highest_filled_level_eV": -4.27, "next_configuration_eV": 0.01, "starts_tried": 13}, {"distance_Å": 1.5, "screening": 0.0119, "electrons": "7 σ, 1 π", "spin": 2, "S²": 2.04, "highest_filled_level_eV": -4.61, "next_configuration_eV": 0.35, "starts_tried": 13}, {"distance_Å": 1.6, "screening": 0.00696, "electrons": "7 σ, 1 π", "spin": 2, "S²": 2.05, "highest_filled_level_eV": -4.39, "next_configuration_eV": 0.67, "starts_tried": 13}, {"distance_Å": 1.8, "screening": 0.00108, "electrons": "7 σ, 1 π", "spin": 2, "S²": 2.05, "highest_filled_level_eV": -4.07, "spin_in_other_methods": {"PBE0": 0, "ωB97M-V": 0, "Hartree–Fock": 0, "MP2": 0, "CCSD(T)": 0}, "next_configuration_eV": 0.12, "starts_tried": 14}, {"distance_Å": 2.0, "screening": -0.00286, "electrons": "8 σ", "spin": 0, "S²": 0.74, "highest_filled_level_eV": -4.49, "next_configuration_eV": 0.24, "starts_tried": 13}, {"distance_Å": 2.2, "screening": -0.00503, "electrons": "8 σ", "spin": 0, "S²": 0.68, "highest_filled_level_eV": -4.61, "next_configuration_eV": 0.5, "starts_tried": 9}]}, "convergence_with_the_basis": [{"distance_Å": 0.05, "r²SCAN_eV": {"double_zeta": 3515.6, "triple_zeta": 3514.9, "quadruple_zeta": 3514.7}, "triple_over_quadruple_in_%": 0.0}, {"distance_Å": 0.25, "r²SCAN_eV": {"double_zeta": 329.1, "triple_zeta": 328.8, "quadruple_zeta": 328.7}, "triple_over_quadruple_in_%": 0.0}, {"distance_Å": 0.7, "r²SCAN_eV": {"double_zeta": 29.02, "triple_zeta": 28.69, "quadruple_zeta": 28.68}, "triple_over_quadruple_in_%": 0.0}, {"distance_Å": 1.4, "r²SCAN_eV": {"double_zeta": 3.049, "triple_zeta": 3.014, "quadruple_zeta": 3.01}, "triple_over_quadruple_in_%": 0.1}], "against_VASP": {"about": "How close VASP's PAW files can come. These are other runs than those above: r²SCAN without spin and with Fermi smearing of 0.3 eV, for the pair and its atoms, so that both codes treat spin and occupations alike. The values are free energies. VASP had its PBE-made files, a cubic box of 11 Å and the stated cutoff. Its error is against PySCF with all electrons, and includes those of its frozen cores, its overlapping spheres, its cutoff and its box, and that of PySCF's basis. The box's reached 3.5% in tests with Cs, at 3 eV. VASP's error is given as a percentage only where the all-electron repulsion is over 3 eV. A null is a run that didn't converge or finish, as VASP's may not where its spheres overlap far.", "values": [{"distance_Å": 0.3, "all_electrons_eV": 230.1, "VASP_eV": {"Be at 400 eV": 122.0, "Be_sv at 400 eV": 393.5, "Be_sv_GW at 900 eV": 303.8}, "error_in_%": {"Be at 400 eV": -47.0, "Be_sv at 400 eV": 71.0, "Be_sv_GW at 900 eV": 32.1}}, {"distance_Å": 0.35, "all_electrons_eV": 164.3, "VASP_eV": {"Be at 400 eV": 96.54, "Be_sv at 400 eV": 290.7, "Be_sv_GW at 900 eV": 219.9}, "error_in_%": {"Be at 400 eV": -41.2, "Be_sv at 400 eV": 76.9, "Be_sv_GW at 900 eV": 33.8}}, {"distance_Å": 0.4, "all_electrons_eV": 120.2, "VASP_eV": {"Be at 400 eV": 78.04, "Be_sv at 400 eV": 212.8, "Be_sv_GW at 900 eV": 161.0}, "error_in_%": {"Be at 400 eV": -35.0, "Be_sv at 400 eV": 77.1, "Be_sv_GW at 900 eV": 34.0}}, {"distance_Å": 0.45, "all_electrons_eV": 89.93, "VASP_eV": {"Be at 400 eV": 64.22, "Be_sv at 400 eV": 155.1, "Be_sv_GW at 900 eV": 119.1}, "error_in_%": {"Be at 400 eV": -28.6, "Be_sv at 400 eV": 72.5, "Be_sv_GW at 900 eV": 32.4}}, {"distance_Å": 0.5, "all_electrons_eV": 68.92, "VASP_eV": {"Be at 400 eV": 53.66, "Be_sv at 400 eV": 112.9, "Be_sv_GW at 900 eV": 88.98}, "error_in_%": {"Be at 400 eV": -22.1, "Be_sv at 400 eV": 63.8, "Be_sv_GW at 900 eV": 29.1}}, {"distance_Å": 0.6, "all_electrons_eV": 43.44, "VASP_eV": {"Be at 400 eV": 38.93, "Be_sv at 400 eV": 60.18, "Be_sv_GW at 900 eV": 51.88}, "error_in_%": {"Be at 400 eV": -10.4, "Be_sv at 400 eV": 38.5, "Be_sv_GW at 900 eV": 19.4}}, {"distance_Å": 0.7, "all_electrons_eV": 29.81, "VASP_eV": {"Be at 400 eV": 29.38, "Be_sv at 400 eV": 33.19, "Be_sv_GW at 900 eV": 32.9}, "error_in_%": {"Be at 400 eV": -1.4, "Be_sv at 400 eV": 11.3, "Be_sv_GW at 900 eV": 10.4}}, {"distance_Å": 0.8, "all_electrons_eV": 21.74, "VASP_eV": {"Be at 400 eV": 22.6, "Be_sv at 400 eV": 20.8, "Be_sv_GW at 900 eV": 22.81}, "error_in_%": {"Be at 400 eV": 4.0, "Be_sv at 400 eV": -4.3, "Be_sv_GW at 900 eV": 4.9}}, {"distance_Å": 0.9, "all_electrons_eV": 16.28, "VASP_eV": {"Be at 400 eV": 17.15, "Be_sv at 400 eV": 15.28, "Be_sv_GW at 900 eV": 16.64}, "error_in_%": {"Be at 400 eV": 5.3, "Be_sv at 400 eV": -6.2, "Be_sv_GW at 900 eV": 2.2}}, {"distance_Å": 1.0, "all_electrons_eV": 12.17, "VASP_eV": {"Be at 400 eV": 12.7, "Be_sv at 400 eV": 11.95, "Be_sv_GW at 900 eV": 12.27}, "error_in_%": {"Be at 400 eV": 4.4, "Be_sv at 400 eV": -1.8, "Be_sv_GW at 900 eV": 0.9}}, {"distance_Å": 1.1, "all_electrons_eV": 8.933, "VASP_eV": {"Be at 400 eV": 9.201, "Be_sv at 400 eV": 9.075, "Be_sv_GW at 900 eV": 8.969}, "error_in_%": {"Be at 400 eV": 3.0, "Be_sv at 400 eV": 1.6, "Be_sv_GW at 900 eV": 0.4}}, {"distance_Å": 1.2, "all_electrons_eV": 6.425, "VASP_eV": {"Be at 400 eV": 6.545, "Be_sv at 400 eV": 6.566, "Be_sv_GW at 900 eV": 6.446}, "error_in_%": {"Be at 400 eV": 1.9, "Be_sv at 400 eV": 2.2, "Be_sv_GW at 900 eV": 0.3}}, {"distance_Å": 1.3, "all_electrons_eV": 4.532, "VASP_eV": {"Be at 400 eV": 4.583, "Be_sv at 400 eV": 4.596, "Be_sv_GW at 900 eV": 4.552}, "error_in_%": {"Be at 400 eV": 1.1, "Be_sv at 400 eV": 1.4, "Be_sv_GW at 900 eV": 0.4}}, {"distance_Å": 1.4, "all_electrons_eV": 3.109, "VASP_eV": {"Be at 400 eV": 3.127, "Be_sv at 400 eV": 3.133, "Be_sv_GW at 900 eV": 3.129}, "error_in_%": {"Be at 400 eV": 0.6, "Be_sv at 400 eV": 0.8, "Be_sv_GW at 900 eV": 0.6}}]}, "run_times": ["a free atom's levels in PySCF, in r²SCAN and then Hartree–Fock, to choose its frozen core (1 atoms): 2 s on 16 vCPUs (AMD EPYC).", "all-electron runs of a free atom in PySCF: a search of its configurations in r²SCAN, and then LDA, PBE0, ωB97M-V, Hartree–Fock, MP2 and CCSD(T) (1 atoms): 8 s on 16 vCPUs (AMD EPYC).", "all-electron runs of the pair at each distance in PySCF: a search of its configurations in r²SCAN, and then LDA, PBE0, ωB97M-V, Hartree–Fock, MP2 and CCSD(T) (2 atoms): 205 s on 16 vCPUs (AMD EPYC).", "a search of the pair's configurations, in all-electron Hartree–Fock in PySCF (2 atoms): 21 s on 16 vCPUs (AMD EPYC).", "all-electron r²SCAN single points without spin in PySCF, of the pair and its atoms (2 atoms): 15 s on 16 vCPUs (AMD EPYC)."]}